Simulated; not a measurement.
{"formula": "AgMn5Cl12", "space_group": "C2/m", "property": "altermagnetism and spin splitting", "method": {"name": "r²SCAN+U+rVV10 (U = 1.7 eV on Mn)", "program": "dft", "known_error": "Its classing of a given order agreed with a second analysis for all 137 antiferromagnets in our tests, so it is as sure as the calculated order and structure."}, "notes": ["These values belong to the calculated collinear order, which may well not be the real one, and another order would have others.", "The remaining notes are on the crystal's structure and ground state.", "r²SCAN+U+rVV10 can choose the wrong magnetic order, or give one to a crystal that really has none."], "caution": "The crystal's structure or ground state is in some doubt; see the notes after the results.", "structure": {"cell": {"a": 6.344, "b": 11.185, "c": 11.767, "beta": 80.78}, "sites": [["Ag", "2a", 0, 0, 0], ["Mn", "2d", 0, 0.5, 0.5], ["Mn", "4g", 0, 0.3278, 0], ["Mn", "4h", 0, 0.1671, 0.5], ["Cl", "4i", 0.1304, 0, 0.6195], ["Cl", "4i", 0.2912, 0, 0.1163], ["Cl", "8j", 0.1308, 0.3337, 0.6195], ["Cl", "8j", 0.2173, 0.1741, 0.8754]], "relaxed_in": "r²SCAN+U+rVV10 (U = 1.7 eV on Mn)", "starting_structure": "a calculated one from the Alexandria database"}, "values": {"is_altermagnet": false, "largest_spin_moment_within_a_sphere_μB": 4.49}, "ground_state": {"method": "r²SCAN+U+rVV10", "program": "dft", "energy_above_hull_meV_per_atom": 11, "magnetic_order": "antiferromagnetic"}, "notes_on_the_results": {"notes": ["In the calculated order, spins are opposed in all of the Mn2–Mn2 pairs at 3.62 Å and in all of the Mn3–Mn3 pairs at 3.67 Å. An element's sites are numbered as they come in the structure. The real crystal's pattern can be another.", "It isn't an altermagnet, since a translation takes one spin's atoms to the other's, which makes the two spins' bands the same at every k-point. None of the orders that were searched is one.", "The remaining notes are on the crystal's structure and ground state.", "The crystal's relaxation moved far from the starting structure.", "The crystal has moments on Ag, which has no U, and in our tests on such compounds so narrow a gap in r²SCAN+U+rVV10 was typically a seventh of HSE06's."]}}